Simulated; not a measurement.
{"formula": "CeB6", "space_group": "Pm-3m", "property": "the elastic constants, and the bulk, shear and Young's moduli", "method": {"name": "small strains, starting from the crystal as relaxed in LAK", "program": "VASP 6.6.1", "run_in": "LAK", "as_run": ["VASP strained the relaxed crystal, in LAK."], "in_general": "The cell is strained slightly along each independent direction, its atoms are relaxed, and the elastic constants are read from the stresses, in the ground state's own method and magnetic order. The moduli are Hill's means for a dense polycrystal at 0 K. They say how a perfect crystal gives at first, and nothing of when it yields or breaks. Our DFT code, VASP or ABINIT gives the forces and stresses, and our own scripts fit the constants to them. Outside our DFT code they also relax the atoms, and they correct VASP's stress for its cutoff."}, "notes": ["VASP strained the relaxed crystal, in LAK."], "caution": "Some of these results are doubtful; see the notes after them.", "values": {"bulk_modulus_in_GPa": null, "shear_modulus_in_GPa": null, "Young's_modulus_in_GPa": null}, "structure": {"cell": {"a": 4.153}, "sites": [["Ce", "1a", 0, 0, 0], ["B", "6f", 0.2001, 0.5, 0.5]], "relaxed_in": "LAK", "starting_structure": "a measured one from the Crystallography Open Database"}, "notes_on_the_results": {"notes": ["Stiffness: no reliable result. The energy jumps in a strained cell, as it does where the electrons end in another state, so the stresses give no reliable elastic constants.", "A linear fit to the stresses all the same gives, in GPa, C₁₁ = 478, C₁₂ = 13.8, C₄₄ = 89.4 (atoms relaxed under strains of about 2%, averaged over magnetic domains). Hill's mean of those gives a bulk modulus of 169 GPa and a shear modulus of 133 GPa. These numbers may be far off, and don't count as results."]}, "run_times": {"this_calculation": ["The learned potential PET-OMat, finite-difference Hessian to precondition DFT's relaxation, 5 runs (14 atoms): 16 to 18 s each on 4 vCPUs (AMD EPYC), summing to 87 s.", "VASP, LAK relaxation in a fixed cell for the elastic constants, 4 runs (14 atoms, 1,372 k-points, spin-polarised): from 22 min to 55 min (both of those: 4 steps) on 32 vCPUs, summing to 2.3 h.", "VASP, LAK relaxation in a fixed cell for the elastic constants (14 atoms, 1,372 k-points, spin-polarised, 2 steps): 11 min on 16 vCPUs (Intel Xeon).", "Together these used 77 vCPU-hours."]}}